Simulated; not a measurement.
{"fragment": "Pt(CO)2", "formula": "PtC2O2", "face": "PtSi(011)", "about": "Part of a network of reactions for the thermal atomic layer deposition of PtSi on itself. The slab was cut from the crystal at rev-vdW-DF2's lattice (a = 5.657, b = 3.626, c = 5.967 Å), and is 8.2 Å thick, with its lowest 50% of atoms held and Si outermost. In rev-vdW-DF2 it had the lowest surface energy of 37 endings of 9 low-index faces that aren't polar, each in its smallest cell, at chemical potentials midway between those of the film's equilibria with its two neighbouring solids. In rev-vdW-DF2's tests of this slab with Cl, CO and an adatom, a finer k-mesh than the energies' moved an energy of adsorption by up to 0.02 eV (1.4%), and more held layers by 0.11 eV (9.7%), where the percentages are of those energies' mean size.", "method": "Plane-wave PAW DFT. rev-vdW-DF2 made the structures and vibrations, from starts that learned potentials proposed, and r²SCAN+rVV10, optB88-vdW and RPBE are single points on those structures. optB88-vdW is close kin to rev-vdW-DF2, so their agreement shows little, and RPBE has no dispersion, so it binds large fragments too weakly. A star marks what is adsorbed. Each fragment is alone in its cell on a clean face, where a film that grows is crowded and rough. Energies are electronic, with no zero-point energy unless they say so. The slab is Pt48Si48, with its lowest 48 atoms held, in a cell of 1.58 nm² by 25 Å, with a dipole correction. Its k-mesh is 2×2 shifted for structures and 2×2 shifted for energies, which are extrapolated from a Gaussian smearing of 0.2 eV. Each energy had a search for lower electronic states. rev-vdW-DF2's also tested for a magnet, and the other methods have spin only where it found one. Free molecules and solids were relaxed in rev-vdW-DF2 too, in cells and meshes of their own, and each method has one cutoff for them and the slab. Atoms count as bonded within 1.22 times the sum of their covalent radii plus 0.1 Å, and hollows of different stacking aren't told apart. Wavenumbers are with the slab held still, so by the reduced mass the stretch of a bond to one of its atoms is too low, by up to about half where that atom is much the lighter.", "search": "The learned potential PET-MAD relaxed 112 starts, which were made by docking it at random sites. It then tried 96 changes to the lowest. Another learned potential relaxed 144 more starts. DFT relaxed 5 of the proposed structures.", "known_errors": ["Against 9 binding energies of H, O and small molecules on Ru, Rh and Ir, derived from measurements, the mean absolute error was 0.33 eV (29% of the mean size) in rev-vdW-DF2, 0.49 (43%) in r²SCAN+rVV10, 0.33 (29%) in optB88-vdW and 0.29 (25%) in RPBE. In rev-vdW-DF2, all of them were too strong. RPBE's error is mostly that of NH₃ and two alkanes, which it binds too weakly or not at all. In rev-vdW-DF2, 7 differences between them of over 0.2 eV (0.61 on average) were 25% off, and 100% had the right sign. So rev-vdW-DF2 missed our pass mark (0.2 eV and 25%, with differences under 50% off and 85% right in sign). Trends between faces are barely tested. No measured case had a halogen, a precursor or a large ligand, or was on Mo or a compound.", "In all 26 whole reactions that were checked against tabulated enthalpies (of metal halides, carbonyls and RuO₄), all four methods put the way from the gaseous precursor to the film too far uphill, by a mean 1.6 to 1.9 eV a molecule (47% to 57% of the mean size). Their spread doesn't show this error, and how it's shared among the steps is unknown.", "A random 75 early fragments were searched again, about three times as hard and from another seed. In rev-vdW-DF2 that found a state over 0.1 eV lower (3% of a mean formation energy) in 6 of them, by at most 0.8 eV. The larger ones among them had had about 50 to 65 starts on PET-MAD, where later ones have 112."], "formation_energy_eV": {"reaction": "Pt(solid) + 2 CH4(g) + 2 H2O(g) → Pt(CO)2* + 6 H2(g)", "rev-vdW-DF2": 2.99, "r²SCAN+rVV10": 3.29, "optB88-vdW": 2.83, "RPBE": 3.25, "range": "0.46 eV, 15% of their mean size (0.46 eV without RPBE)", "signs": "agree"}, "in_rev-vdW-DF2": {"bonded": "Pt to 2 Pt and 2 Si", "bonds_to_the_slab_Å": {"Pt1–Si(s)": [2.39, 2.4], "Pt1–Pt(s)": [2.91, 2.94]}, "own_bonds_Å": {"Pt1–C2": 1.92, "C2–O3": 1.15, "Pt1–C4": 1.93, "C4–O5": 1.15}, "bader_charge_e": -0.44, "bader_charges_e": {"Pt1": -0.25, "C2": 0.99, "O3": -1.09, "C4": 0.99, "O5": -1.09}, "work_function_eV": {"clean": 5.07, "with_it": 5.05}, "d_band_centre_of_the_bonded_atoms_when_clean_eV": -3.4, "largest_move_of_a_slab_atom_Å": 0.1, "wavenumbers_cm-1": "32 33 50 58 66 109 110 333 336 392 396 418 461 2003 2025", "poses_and_their_eV_above_it_on_the_structures_mesh": [["Pt to 2 Pt and 2 Si", 0.0], ["Pt to 2 Pt and 2 Si", 0.24], ["Pt to 1 Pt and 1 Si", 0.41]], "structure_Å": "Pt1 0.00 0.00 1.46; C2 -1.60 0.51 2.40; O3 -2.54 0.82 2.98; C4 1.62 -0.52 2.37; O5 2.58 -0.83 2.93; Pt(s) 1.30 -0.42 -1.14; Pt(s) -1.45 0.48 -1.02; Si(s) 0.57 1.77 -0.05; Si(s) -0.68 -1.72 -0.06"}, "run_times": ["a search for a fragment's poses with the learned potential PET-MAD (101 atoms): 743 s on 16 vCPUs (AMD EPYC).", "relaxations with a learned potential, and not DFT (101 atoms): 35 s on one shared H100.", "rev-vdW-DF2 relaxation of a slab, 6 runs (96 to 101 atoms): 43 to 1,200 s each on 16 vCPUs (AMD EPYC, Intel Xeon).", "rev-vdW-DF2 single point on a slab, with a search for lower electronic states, 3 runs (96 to 101 atoms): 25 to 680 s each on 16 vCPUs (AMD EPYC, Intel Xeon).", "r²SCAN+rVV10 single point on a slab, with a search for lower electronic states, 2 runs (96 to 101 atoms): 137 to 144 s each on 16 vCPUs (AMD EPYC).", "optB88-vdW single point on a slab, with a search for lower electronic states, 2 runs (96 to 101 atoms): 42 to 46 s each on 16 vCPUs (AMD EPYC).", "RPBE single point on a slab, with a search for lower electronic states, 2 runs (96 to 101 atoms): 25 to 126 s each on 16 vCPUs (AMD EPYC, Intel Xeon).", "rev-vdW-DF2 force constants of an adsorbate by finite differences in the DFT code (101 atoms): 646 s on 16 vCPUs (AMD EPYC)."]}